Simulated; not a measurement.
{"formula": "Ba4AsSe2I", "space_group": "P2/m", "property": "relaxed structure and formation energy", "method": {"name": "r²SCAN+rVV10", "program": "dft"}, "notes": ["A learned potential took the relaxation's first steps, and DFT finished it. No distortion of lower symmetry was looked for, except any that an order of spins or orbitals brings, so the crystal may be unstable against one.", "The values with spin–orbit coupling rest on a further run, with no atom moved. All the others leave it out.", "The hull is built from a list of measured and predicted phases of these elements, in the same method. Most of those were relaxed by a learned potential and then loosely by DFT, which in a few left the potential's cell as it was.", "A label such as Ba1 counts that element's sites, in the structure's order.", "Our list of phases has no other structure of this formula, so none was compared."], "caution": "Some of these results are doubtful; see the notes after them.", "values": {"formation_energy_eV_per_atom": -2.021, "energy_above_hull_meV_per_atom": 55, "cohesive_energy_eV_per_atom": 4.37, "band_gap_eV": 0.54, "gap_is_direct": true, "least_direct_gap_eV": 0.54, "density_g_per_cm3": 4.93, "volume_Å3_per_atom": 38.25, "magnetic_order": "none", "formation_energy_with_spin_orbit_eV_per_atom": -2.018, "band_gap_with_spin_orbit_eV": 0.51, "least_direct_gap_with_spin_orbit_eV": 0.51, "dimensions_of_bonding": 3, "is_polar": false, "nearest_neighbours_Å": {"Ba–Se": 3.24, "Ba–As": 3.28, "Ba–I": 3.47}, "neighbours": {"Ba1": "3 Se (2 at 3.24 and 1 at 3.43 Å), 1 As at 3.28 Å and 2 I at 3.53 Å [BaSe₃AsI₂ octahedron, angles 85 to 95°]", "Ba2": "3 Se (1 at 3.24 and 2 at 3.43 Å), 2 As at 3.34 Å and 1 I at 3.47 Å [BaSe₃As₂I octahedron]", "As": "6 Ba (2 at 3.28 and 4 at 3.34 Å)", "Se1": "6 Ba at 3.24 Å", "Se2": "6 Ba at 3.43 Å", "I": "6 Ba (2 at 3.47 and 4 at 3.53 Å)"}, "lowest_mixture_of_other_formulas": [{"formula": "BaSe", "space_group": "Fm-3m", "share_of_atoms": 0.5, "formation_energy_eV_per_atom": -2.395, "structure_is_from": "the Materials Project"}, {"formula": "Ba2AsI", "space_group": "R-3m", "share_of_atoms": 0.5, "formation_energy_eV_per_atom": -1.756, "structure_is_by_analogy": true}], "energy_above_that_mixture_meV_per_atom": 55}, "structure": {"cell": {"a": 8.203, "b": 4.76, "c": 8.281, "beta": 108.81}, "sites": [["Ba", "2m", 0.266, 0, 0.7765], ["Ba", "2n", 0.2519, 0.5, 0.2349], ["As", "1a", 0, 0, 0], ["Se", "1e", 0.5, 0.5, 0], ["Se", "1g", 0.5, 0, 0.5], ["I", "1f", 0, 0.5, 0.5]], "relaxed_in": "r²SCAN+rVV10", "before_relaxation": {"source": "a calculated one from the Alexandria database", "space_group": "P2/m", "cell": {"a": 8.295, "b": 4.813, "c": 8.384, "beta": 108.7}, "sites": [["Ba", "2m", 0.2662, 0, 0.7775], ["Ba", "2n", 0.2516, 0.5, 0.2345], ["As", "1a", 0, 0, 0], ["Se", "1e", 0.5, 0.5, 0], ["Se", "1g", 0.5, 0, 0.5], ["I", "1f", 0, 0.5, 0.5]]}}, "notes_on_the_results": {"notes": ["With a gap as narrow as this crystal's, r²SCAN+rVV10 can put the wrong valley lowest, as it does in Ge.", "Through its 1 As, 3 Se and 2 I, Ba1 shares edges with 12 Ba, and corners with 6 Ba (Ba–Se/As/I–Ba 180°). Through its 2 As, 3 Se and 1 I, Ba2 shares edges with 12 Ba, and corners with 6 Ba (Ba–Se/As/I–Ba 180°).", "The formation energy is relative to bcc Ba, grey As, trigonal Se and solid I₂.", "No moments survive from a start with parallel spins.", "The band gap is direct, at Γ.", "At its size, the gap in r²SCAN+rVV10 is typically 20 to 40% too narrow, by our tests, and can be under half the real one."], "on_the_method": {"known_error": "On compounds with a large volume per atom in our tests, it missed measured formation enthalpies by 0.06 eV per atom and volumes by 1.7% on average. Its competing phases and elements may have used any of our builds. Put on one zero, their energies agreed within 0.13 meV per atom in nine of ten, but about one magnetic run in fifty ended in another state."}}, "run_times": {"relaxation_and_ground_state": ["The learned potential PET-MAD, first guess at the structure, which DFT may not use (8 atoms): 11 s on 4 vCPUs (AMD EPYC).", "r²SCAN+rVV10 single point, 2 runs (8 atoms): 15 s (48 k-points) and 26 s (32 k-points, spin-polarised) on 4 vCPUs (Intel Xeon).", "r²SCAN+rVV10 relaxation, 2 runs (8 atoms): 11 s (54 k-points, 5 steps) and 13 s (120 k-points, 3 steps) on 16 vCPUs (Intel Xeon).", "r²SCAN+rVV10 single point with band energies (8 atoms, 80 k-points, bands at 137 k-points): 13 s on 16 vCPUs (Intel Xeon).", "r²SCAN+rVV10 single point with band energies (8 atoms, 80 k-points, bands at 5 k-points): 13 s on 4 vCPUs (Intel Xeon).", "r²SCAN+rVV10+SOC single point with band energies (8 atoms, 48 k-points, bands at 12 k-points): 12 s on 16 vCPUs (Intel Xeon).", "Together these used 17 vCPU-minutes."]}}